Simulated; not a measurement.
{"film": "amorphous In–Si oxide (In:Si = 14:1)", "defect": "one added H", "series": "Added H atoms in amorphous In–Si oxide (In:Si = 14:1), from site to site", "method": "Plane-wave PAW DFT in our DFT code, at the one k-point (¼, ¼, ¼) and at the film's own fixed lattice. r²SCAN found the structures, with the middle of a smooth cutoff at 330 eV in the searches and then at 540 eV. HSE06, DD-PBE0 and HISS are single points at those structures, at 510 eV. DD-PBE0 has 1/ε∞ = 0.252 of exact exchange, by the film's calculated ε∞, and HISS is a double range-separated hybrid. An even number of electrons was relaxed without spin, and then tested for a lower magnetic state in r²SCAN, but in the hybrids only at saddles with a narrow gap. \"HSE06, relaxed\" is no single point, but has each structure converged again in HSE06. At each charge DFT relaxed starting structures about the site, and for a full shell that stayed there a learned potential proposed more. The lowest form at the site was taken, which needn't be the lowest in the cell. Where hops were searched, it then settled, step by step, into any lower minimum that it reaches with its electrons kept, either over less than 0.2 eV or, if that minimum is no hop away, by a way no higher than its lowest hop. Values are for the settled form unless they say otherwise. H was searched throughout one sphere, of radius 3.5 Å about an O, so its forms lie at different places. At +1 it's a hydroxyl. At −1 it was searched as H⁻ on metal, and separately as a hydroxyl beside two electrons that metals trap within 4.2 Å of the H, and a level takes the lower of those in each method unless it says otherwise. That second search mostly began by drawing two metals together as the O between them made way, or by making room for a lone pair on any Sn, Sb or Ge. It had no learned potential, hops or settling, so how fast its form arises is unknown, and charge 0 wasn't started from it. A hop moves an O or H by over 1.5 Å to another site, or changes what an H is bonded to. It keeps any trapped electrons at every minimum and saddle on its way, and in r²SCAN has a barrier back of at least 0.15 eV. Its barrier is r²SCAN's highest saddle over the start, with no zero-point energy or correction for images. Where it has several, those within 0.1 eV of that one were tested too, and some lower ones, as where its prefactor is large. Its rate adds the waiting time over any of them that lengthens the wait by a quarter or more in some method. An untested one may still be the slowest. A rate is along that one way, and counts no time in any minimum but the start. A hop's end may fall further. A single hop may be undone, so these aren't the activation energies of diffusion. Climbing-image nudged elastic bands (NEBs) ran towards the likeliest neighbouring minima. A saddle was sought at each hump, and any that converged was relaxed down both sides, until saddles, or NEBs with no hump, joined the two ends, or a few rounds had run. The lowest hops found are given, with each sort of end in turn. Rates are from harmonic transition-state theory with quantum modes and no thermal expansion, times Skodje and Truhlar's tunnelling factor for a parabolic barrier. A prefactor is one saddle's rate divided by exp(−barrier/kT), so it includes the zero-point energy, which the barrier leaves out. Every method's rate has r²SCAN's prefactor, in which any other mode within 15 cm⁻¹ of zero counts as 15. The modes are the whole cell's, at the lower cutoff. Structures and charges are r²SCAN's. A metal counts as bonded to O and to H within 2.65 and 2.45 Å for In and 2.15 and 1.95 Å for Si. A bond to O is broken or made if it passes that by 0.15 Å on both sides. Coordinates are in Å from the O, the vacant site, the H or the middle of two H.", "film's_making": "The film is modelled by 6 cubic and periodic cells of 152 atoms, with no surface and no hydrogen of their own. They're fully oxidised (In at +3, Si at +4), so no cation dopes them, and they have no carriers. A learned potential cooled each from a melt, at 30 K/ps from 1,900 to 700 K, at no pressure. Its cations began mixed at random, and cells so small can't show whether they would separate. 1 more of this film's cells was dropped for beginning to crystallise. r²SCAN relaxed the cells to zero pressure, though a cube keeps a shear stress, mostly of 1 to 2 GPa, and aged them: it put a vacancy (neutral, and +2) or a proton at each O, or a hydride beside each metal atom, relaxed, undid that and relaxed again, and kept forms that were over 0.04 eV lower with no O–O or metal–metal bond. A wider search can still find lower ones. A sputtered or ALD film isn't made so, and its structure may differ.", "known_errors": "A random sample of defects was repeated, across some tens of amorphous oxides of In or Sn with various other cations. At the same structures, 55 r²SCAN barriers differed in VASP by 0.04 eV (root mean square; 5% of their mean). Against the RPA at the same structures, 227 barriers differed by 14% of their mean in r²SCAN, 8% in HSE06, 7% in DD-PBE0 and 18% in HISS (root mean squares). On average r²SCAN's were 7% lower, and HISS's 7% higher. The following tests are of the same methods in amorphous In–Ga–Zn oxides, and not in this film. At 34 sites r²SCAN's search was repeated with twice the effort and another seed. Of their 50 lowest barriers, 37 stayed within 0.05 eV. The rest moved by a median of 24%, and three several-fold, mostly as the defect began in another form. At the full cutoff and with opposite finite differences, 12 hops' r²SCAN prefactors moved by 0.08 of a decade (root mean square; 20%), but the harmonic approximation itself wasn't tested. Converged again in cells eight times as large, in r²SCAN at the lower cutoff, 61 barriers moved by 0.10 eV (root mean square; 12% of their mean), and most where the defect rearranges the film widely. Nine more had saddles whose filled level lay over r²SCAN's conduction edge or within 0.3 eV of it, and at least four of those ionised. Even with their electrons kept at the defect, the nine fell by 25% on average (17% in HSE06 at those structures), and two by over 75%. ", "lab_check": "Nothing that this method gives for defects in this film has been checked against measurements. Against six measured amorphous oxides with Sn or Mg, HSE06's gaps were on average 31% too narrow, and HISS's and DD-PBE0's 12 and 15% off (root mean squares). What follows is of the same method in oxides of In, Ga and Zn alone. We found no measurement of single hops in a film, or of H⁻'s, so only H⁺'s long-range diffusion was tested. For H⁺ in crystalline In₂O₃, HSE06's diffusivity at 450 °C was 6 times the measured one, within our bar of 30 times, but its activation energy was 44% (0.21 eV) too high, which misses our bar of 25%. In amorphous InGaZnO₄, HSE06's diffusivity (a geometric mean of eight cells) was off from four measured ones by a factor of 12 (from the logarithms' root mean square), within the bar of 30, being about 12 times too low at 100 °C and 19 times too high at 400. Its activation energy was 54% (0.44 eV) over the slope through those four, which misses the bar of 25%, and the other methods' were 46 to 68% over. The search was widened after the first comparison, in which HSE06 had a factor of 14 and 61%. The four are from one study, by way of a later paper's figure, of films rich in H whose ratio we took to be 1:1:1, and don't lie on one line: deuterium's slope up to 200 °C is 0.89 eV, and H's from 300 °C is 1.29. In crystalline ZnO, where we set no bar as measured slopes disagree, HSE06's diffusivity at 300 °C was about 85 times two measured ones, which traps may lower. Models of films' anneals and transistors' drift that were built on like calculations have missed their tests against measurements.", "cell": {"atoms": "In56 Si4 O92", "side_Å": 12.56, "film's_density_g/cm³": 6.66}, "site": "cell 1, site 150, an O that was chosen at random, apart from its cell's others", "charges": [{"charge": "+1", "start": {"hydrogen_is": "a hydroxyl", "hydrogen": [{"nearest_O_Å": 0.996, "next_O_Å": 1.68, "between_those_O_Å": 2.67, "nearest_O's_metals": "In at 2.18 Å (5 O), In at 2.26 Å (6 O), In at 2.51 Å (6 O)", "Bader_charge_e": 0.59}]}, "search": "17 relaxations at neighbouring places, 30 NEBs and 41 saddles", "hops": [{"hop": "the proton moves to another O", "saddles_on_the_way": 2, "at_the_highest": "a rearrangement on the way", "H_moves_Å": [2.22], "film's_change": {"furthest_move": "In by 1.61 Å", "move_over_0.5_Å": "1 In", "bonds_broken": "2 In–O", "bonds_made": "2 In–O"}, "saddle": {"its_unstable_mode_moves_most": "In", "hydrogen": [{"nearest_O_Å": 0.996, "next_O_Å": 1.71, "between_those_O_Å": 2.67, "nearest_O's_metals": "In at 2.08 Å (6 O), In at 2.12 Å (5 O)", "Bader_charge_e": 0.6}], "moving_O's_metals": "In at 2.08 Å (6 O), In at 2.11 Å (6 O), In at 2.16 Å (6 O)", "atoms_within_3.5_Å_of_the_moving_O_xyz": "O 0.00 0.00 0.00; In -1.67 -0.32 1.19; In 0.93 1.88 0.20; In 1.76 -1.24 0.09; O 2.63 0.67 -0.35; O -1.02 2.74 -0.18; O -2.54 -1.53 -0.45; In 0.01 -0.42 -2.98; O 0.62 -3.04 0.09; O 1.81 -1.41 -2.12; O 1.54 1.80 2.29; O -1.26 -2.24 2.12; O 1.88 -1.61 2.26", "imaginary_wavenumber_cm⁻¹": 59}, "end": {"hydrogen_is": "a hydroxyl", "hydrogen": [{"nearest_O_Å": 0.971, "next_O_Å": 1.95, "between_those_O_Å": 2.63, "nearest_O's_metals": "In at 2.07 Å (6 O), In at 2.10 Å (5 O)", "Bader_charge_e": 0.62}]}, "end_over_the_start_eV": {"r²SCAN": -0.02, "HSE06": 0.13, "DD-PBE0": 0.13, "HISS": 0.28, "HSE06, relaxed": 0.11}, "barrier_eV": {"r²SCAN": 0.41, "HSE06": 0.5, "DD-PBE0": 0.5, "HISS": 0.66, "HSE06, relaxed": 0.5}, "barrier's_range_across_methods": {"eV": 0.25, "percent_of_their_mean": 49}, "zero-point_change_eV": -0.04, "rates": {"100 °C": {"prefactor_THz": 37.0, "log10_of_the_rate_per_second": {"r²SCAN": 8.0, "HSE06": 6.8, "DD-PBE0": 6.8, "HISS": 4.6, "HSE06, relaxed": 6.9}, "range_in_decades": 3.4, "H's_rate_over_D's": 1.0}, "250 °C": {"prefactor_THz": 32.0, "log10_of_the_rate_per_second": {"r²SCAN": 9.6, "HSE06": 8.7, "DD-PBE0": 8.6, "HISS": 7.1, "HSE06, relaxed": 8.7}, "range_in_decades": 2.4, "H's_rate_over_D's": 1.0}, "400 °C": {"prefactor_THz": 30.0, "log10_of_the_rate_per_second": {"r²SCAN": 10.4, "HSE06": 9.7, "DD-PBE0": 9.7, "HISS": 8.5, "HSE06, relaxed": 9.8}, "range_in_decades": 1.9, "H's_rate_over_D's": 1.0}}}, {"hop": "the proton moves to another O", "saddles_on_the_way": 1, "H_moves_Å": [2.25], "film's_change": {"furthest_move": "O by 0.35 Å"}, "saddle": {"its_unstable_mode_moves_most": "H", "hydrogen": [{"nearest_O_Å": 1.163, "next_O_Å": 1.32, "between_those_O_Å": 2.42, "nearest_O's_metals": "In at 2.14 Å (5 O), In at 2.16 Å (6 O), In at 2.32 Å (5 O)", "Bader_charge_e": 0.6}], "atoms_within_3.5_Å_of_the_moving_H_xyz": "H 0.00 0.00 0.00; O 0.43 -0.73 -0.80; O -0.47 0.29 1.20; In -0.31 -1.81 1.11; O -0.49 2.39 -0.55; In -2.15 1.33 0.42; In 2.33 0.21 -1.07; O 2.27 1.27 0.70; In 0.85 2.64 1.29; In 0.01 -1.68 -2.69; O -3.17 -0.64 0.61; O 1.64 -2.62 1.19; O 1.73 1.46 -2.58; O -2.91 1.05 -1.58", "imaginary_wavenumber_cm⁻¹": 950}, "end": {"hydrogen_is": "a hydroxyl", "hydrogen": [{"nearest_O_Å": 0.976, "next_O_Å": 2.13, "between_those_O_Å": 3.05, "nearest_O's_metals": "In at 2.20 Å (6 O), In at 2.24 Å (5 O), In at 2.30 Å (5 O)", "Bader_charge_e": 0.58}]}, "end_over_the_start_eV": {"r²SCAN": 0.29, "HSE06": 0.36, "DD-PBE0": 0.35, "HISS": 0.4, "HSE06, relaxed": 0.35}, "barrier_eV": {"r²SCAN": 0.83, "HSE06": 0.82, "DD-PBE0": 0.83, "HISS": 0.85, "HSE06, relaxed": 0.82}, "barrier's_range_across_methods": {"eV": 0.04, "percent_of_their_mean": 4}, "zero-point_change_eV": -0.12, "rates": {"100 °C": {"prefactor_THz": 970.0, "log10_of_the_rate_per_second": {"r²SCAN": 3.8, "HSE06": 3.9, "DD-PBE0": 3.8, "HISS": 3.5, "HSE06, relaxed": 4.0}, "range_in_decades": 0.5, "H's_rate_over_D's": 4.6}, "250 °C": {"prefactor_THz": 290.0, "log10_of_the_rate_per_second": {"r²SCAN": 6.5, "HSE06": 6.6, "DD-PBE0": 6.5, "HISS": 6.2, "HSE06, relaxed": 6.6}, "range_in_decades": 0.4, "H's_rate_over_D's": 2.9}, "400 °C": {"prefactor_THz": 160.0, "log10_of_the_rate_per_second": {"r²SCAN": 8.0, "HSE06": 8.1, "DD-PBE0": 8.0, "HISS": 7.8, "HSE06, relaxed": 8.1}, "range_in_decades": 0.3, "H's_rate_over_D's": 2.3}}}, {"hop": "the proton moves to another O", "saddles_on_the_way": 3, "at_the_highest": "a rearrangement on the way", "H_moves_Å": [3.36], "film's_change": {"furthest_move": "O by 1.00 Å", "move_over_0.5_Å": "2 O", "bonds_broken": "1 In–O", "bonds_made": "1 In–O"}, "saddle": {"its_unstable_mode_moves_most": "H", "hydrogen": [{"nearest_O_Å": 1.024, "next_O_Å": 1.51, "between_those_O_Å": 2.51, "nearest_O's_metals": "In at 2.13 Å (6 O), In at 2.13 Å (5 O)", "Bader_charge_e": 0.59}], "atoms_within_3.5_Å_of_the_moving_H_xyz": "H 0.00 0.00 0.00; O 0.81 0.52 0.34; O -1.34 -0.44 -0.54; In -0.13 2.13 -0.69; In 1.95 -1.22 -0.13; In -1.91 0.11 1.40; O -1.40 2.22 1.12; O 0.70 -2.75 -0.80; O 1.77 -1.57 2.01; O -0.95 1.59 -2.60; O 2.51 -0.43 -2.00; O -1.12 -1.06 2.88; In -2.66 0.16 -2.00; In -0.93 -2.61 -2.10", "imaginary_wavenumber_cm⁻¹": 82}, "end": {"hydrogen_is": "a hydroxyl", "hydrogen": [{"nearest_O_Å": 0.981, "next_O_Å": 1.77, "between_those_O_Å": 2.57, "nearest_O's_metals": "In at 2.09 Å (6 O), In at 2.21 Å (5 O), In at 2.56 Å (6 O)", "Bader_charge_e": 0.59}]}, "end_over_the_start_eV": {"r²SCAN": 0.7, "HSE06": 0.74, "DD-PBE0": 0.75, "HISS": 0.82, "HSE06, relaxed": 0.75}, "barrier_eV": {"r²SCAN": 0.86, "HSE06": 0.86, "DD-PBE0": 0.86, "HISS": 0.9, "HSE06, relaxed": 0.86}, "barrier's_range_across_methods": {"eV": 0.04, "percent_of_their_mean": 5}, "zero-point_change_eV": -0.04, "rates": {"100 °C": {"prefactor_THz": 15.0, "log10_of_the_rate_per_second": {"r²SCAN": 1.6, "HSE06": 1.6, "DD-PBE0": 1.5, "HISS": 1.0, "HSE06, relaxed": 1.6}, "range_in_decades": 0.6, "H's_rate_over_D's": 1.2}, "250 °C": {"prefactor_THz": 12.0, "log10_of_the_rate_per_second": {"r²SCAN": 4.8, "HSE06": 4.8, "DD-PBE0": 4.8, "HISS": 4.4, "HSE06, relaxed": 4.8}, "range_in_decades": 0.4, "H's_rate_over_D's": 1.2}, "400 °C": {"prefactor_THz": 11.0, "log10_of_the_rate_per_second": {"r²SCAN": 6.6, "HSE06": 6.6, "DD-PBE0": 6.6, "HISS": 6.3, "HSE06, relaxed": 6.6}, "range_in_decades": 0.3, "H's_rate_over_D's": 1.1}}}]}, {"charge": "−1", "start": {"hydrogen_is": "H on metal", "hydrogen": [{"nearest_O_Å": 2.444, "its_metals": "In at 1.94 Å (5 O), In at 2.14 Å (6 O), In at 2.19 Å (5 O)", "Bader_charge_e": -0.49}]}, "search": "22 relaxations at neighbouring places, 12 NEBs and 21 saddles", "ionising": "It can give electrons to the conduction band, as it becomes a hydroxyl. In r²SCAN the lowest such way found has its top 0.70 eV over the start. That is only an upper bound, and has no rate, since the band lies well over its true edge at this k-point. That way is lower than any hop that was found at this charge, so in r²SCAN it would probably ionise first.", "hops": [{"hop": "H moves among the metals", "saddles_on_the_way": 2, "H_moves_Å": [3.8], "film's_change": {"furthest_move": "O by 1.43 Å", "move_over_0.5_Å": "5 O and 1 In", "bonds_broken": "6 In–O", "bonds_made": "6 In–O"}, "saddle": {"its_unstable_mode_moves_most": "H", "hydrogen": [{"nearest_O_Å": 2.128, "its_metals": "In at 1.70 Å (4 O)", "Bader_charge_e": -0.27}], "atoms_within_3.5_Å_of_the_moving_H_xyz": "H 0.00 0.00 0.00; In 1.27 0.48 1.02; O -0.89 0.17 -1.92; O 0.66 -2.36 -0.51; O -2.22 -1.14 0.71; O -0.32 1.80 1.97; In 0.56 -1.29 -2.32; In -2.86 -0.19 -1.02; In -0.85 -2.91 0.71; O 2.20 2.23 0.35; O 3.11 -0.50 0.47; In -1.33 2.87 0.49; O 1.45 0.00 3.07", "imaginary_wavenumber_cm⁻¹": 156}, "end": {"hydrogen_is": "H on metal", "hydrogen": [{"nearest_O_Å": 2.453, "its_metals": "In at 1.95 Å (5 O), In at 2.01 Å (5 O)", "Bader_charge_e": -0.48}]}, "end_over_the_start_eV": {"r²SCAN": 0.65, "HSE06": 0.66, "DD-PBE0": 0.67, "HISS": 0.72, "HSE06, relaxed": 0.7}, "barrier_eV": {"r²SCAN": 1.14, "HSE06": 1.01, "DD-PBE0": 1.01, "HISS": 0.91, "HSE06, relaxed": 1.05}, "barrier's_range_across_methods": {"eV": 0.23, "percent_of_their_mean": 22}, "zero-point_change_eV": 0.02, "other_saddles_that_slow_it": [{"over_r²SCAN's_highest_eV": {"r²SCAN": -0.1, "HSE06": 0.0, "DD-PBE0": 0.0, "HISS": 0.1}, "imaginary_wavenumber_cm⁻¹": 118, "zero-point_change_eV": -0.02, "prefactor_THz": {"100 °C": 1.7, "250 °C": 1.7, "400 °C": 1.7}}], "rates": {"100 °C": {"prefactor_THz": 0.46, "log10_of_the_rate_per_second": {"r²SCAN": -3.7, "HSE06": -2.1, "DD-PBE0": -2.1, "HISS": -1.5, "HSE06, relaxed": -2.6}, "range_in_decades": 2.2, "H's_rate_over_D's": 1.1}, "250 °C": {"prefactor_THz": 0.58, "log10_of_the_rate_per_second": {"r²SCAN": 0.8, "HSE06": 1.9, "DD-PBE0": 1.9, "HISS": 2.4, "HSE06, relaxed": 1.6}, "range_in_decades": 1.6, "H's_rate_over_D's": 1.1}, "400 °C": {"prefactor_THz": 0.66, "log10_of_the_rate_per_second": {"r²SCAN": 3.3, "HSE06": 4.1, "DD-PBE0": 4.1, "HISS": 4.5, "HSE06, relaxed": 3.8}, "range_in_decades": 1.2, "H's_rate_over_D's": 1.1}}, "notes": ["Its rates, and H's over D's (in r²SCAN), count the other saddle given too, while the barrier and the prefactor beside them are those of r²SCAN's highest alone. A height over it is from single points at both saddles, as the search left them, with spin tested only at a narrow gap. Relaxed HSE06 takes HSE06's."]}]}], "note_on_the_runs": "A run of rough relaxations has up to four, with the time of all and the steps of the longest.", "run_times": ["rough r²SCAN relaxations of a search, in our DFT code, 11 runs (153 atoms): 106 to 844 s each on 4 vCPUs (AMD EPYC, Intel Xeon).", "rough r²SCAN bands, with their saddles and descents, in our DFT code, 42 runs (153 atoms): 256 to 3,875 s each on 4 vCPUs (AMD EPYC, AMD EPYC 9755, Intel Xeon).", "r²SCAN saddle search and single point, in our DFT code, 5 runs (153 atoms): 221 to 306 s each on 8 vCPUs (AMD EPYC, AMD EPYC 9755).", "single points in HSE06, DD-PBE0, HISS, with the search for lower states, in our DFT code, 8 runs (153 atoms): 35 to 47 s each on one H100.", "HSE06 saddle search and single point, in our DFT code, 4 runs (153 atoms): 26 to 32 s each on one H100.", "r²SCAN relaxation and single point, in our DFT code, 4 runs (153 atoms): 157 to 222 s each on 8 vCPUs (AMD EPYC, AMD EPYC 9755).", "HSE06 relaxation and single point, in our DFT code, 4 runs (153 atoms): 20 to 22 s each on one H100.", "the whole cell's rough r²SCAN force constants, by finite differences, in our DFT code, 9 runs (153 atoms): 129 to 160 s each on one H100.", "single points in r²SCAN, HSE06, DD-PBE0, HISS, with the search for lower states, in our DFT code, 6 runs (153 atoms): 37 to 48 s each on one H100."]}